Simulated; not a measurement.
{"formula": "SrCo2Ga", "space_group": "P6_3/mmc", "property": "relaxed structure and formation energy", "method": {"name": "r²SCAN", "program": "dft", "known_error": "On magnetic metals in our tests, it missed measured formation enthalpies by 0.08 eV per atom and volumes by 2% on average. Its competing phases and elements may have used any of our builds. Put on one zero, their energies agreed within 0.13 meV per atom in nine of ten, but about one magnetic run in fifty ended in another state."}, "notes": ["A learned potential took the relaxation's first steps, and DFT finished it. No distortion of lower symmetry was looked for, except any that an order of spins or orbitals brings, so the crystal may be unstable against one.", "The hull is built from a list of measured and predicted phases of these elements, in the same method. Most of those were relaxed by a learned potential and then loosely by DFT, which in a few left the potential's cell as it was.", "In our tests the cohesive energies of 22 transition metals missed by 0.4 eV per atom on average, and a compound carries its elements' errors in proportion.", "The states at the Fermi level are averaged over about 0.1 eV.", "Our list of phases has no other structure of this formula, so none was compared.", "r²SCAN puts the magnetic metals Cr, Fe and Co too low in energy beside many of their compounds, so one that has been made can seem unstable, most of all where that element is among its competing phases. In our tests, the formation energies of CoSb, Co₂P, Zr₂Co, HfCo₂, FeGe, FeSi and Cr₃Si lay about 0.1 to 0.2 eV per atom above measured ones, but those of Pt's alloys with Cr or Fe (CrPt₃, FePt, FePt₃ and Fe₃Pt) lay about as far below.", "r²SCAN can give a metal moments that are too large, or that the real one lacks, and can choose the wrong order."], "values": {"formation_energy_eV_per_atom": -0.135, "energy_above_hull_meV_per_atom": 116, "cohesive_energy_eV_per_atom": 3.66, "band_gap_eV": 0.0, "states_at_fermi_level_per_eV_per_atom": 0.34, "unenhanced_sommerfeld_coefficient_mJ_per_K2_per_mol_of_atoms": 0.81, "density_g_per_cm3": 5.62, "volume_Å3_per_atom": 20.33, "magnetic_order": "antiferromagnetic", "kind_of_order_is_decided_in_this_method": true, "net_moment_μB_per_formula_unit": 0.0, "dimensions_of_bonding": 3, "is_polar": false, "nearest_neighbours_Å": {"Co–Ga": 2.41, "Sr–Co": 2.89}, "neighbours": {"Sr": "8 Co (2 at 2.89 and 6 at 3.49 Å, the nearest two 180° apart) and 6 Ga at 3.62 Å", "Co": "3 Ga at 2.41 Å, 3 Co at 2.43 Å and 4 Sr (1 at 2.89 and 3 at 3.49 Å)", "Ga": "6 Co at 2.41 Å and 6 Sr at 3.62 Å"}, "lowest_mixture_of_other_formulas": [{"formula": "Co", "share_of_atoms": 0.5}, {"formula": "Sr8Ga7", "space_group": "P2_13", "share_of_atoms": 0.417, "formation_energy_eV_per_atom": -0.481, "structure_is_from": "the Materials Project"}, {"formula": "SrGa2", "space_group": "P6/mmm", "share_of_atoms": 0.083, "formation_energy_eV_per_atom": -0.602, "structure_is_from": "the Materials Project"}], "energy_above_that_mixture_meV_per_atom": 116}, "structure": {"cell": {"a": 4.163, "c": 10.837}, "sites": [["Sr", "2c", "1/3", "2/3", 0.25], ["Co", "4f", "1/3", "2/3", 0.517], ["Ga", "2a", 0, 0, 0]], "relaxed_in": "r²SCAN", "before_relaxation": {"source": "a calculated one from the Alexandria database", "space_group": "P6_3/mmc", "cell": {"a": 4.195, "c": 10.8}, "sites": [["Sr", "2c", "1/3", "2/3", 0.25], ["Co", "4f", "1/3", "2/3", 0.5184], ["Ga", "2a", 0, 0, 0]]}}, "notes_on_the_results": {"notes": ["The formation energy is relative to fcc Sr (ferromagnetic in r²SCAN, unlike the real metal; the moments lower that metal by about 8 meV per Sr atom), ferromagnetic fcc Co (lower in r²SCAN than its usual form) and α-Ga."]}, "run_times": {"relaxation_and_ground_state": ["The learned potential PET-OMat, first guess at the structure, which DFT may not use (8 atoms): 5 s on 4 vCPUs (AMD EPYC).", "r²SCAN single point, 9 runs (8 atoms): from 16 s (108 k-points, spin-polarised) to 61 s (324 k-points, spin-polarised, light settings) on 4 vCPUs (Intel Xeon), summing to 4.5 min.", "r²SCAN single point, 7 runs (spin-polarised): from 13 s (16 atoms, 200 k-points, light settings) to 75 s (32 atoms, 144 k-points, light settings) on 16 vCPUs (Intel Xeon), summing to 3.5 min.", "r²SCAN relaxation, 2 runs (spin-polarised): 20 s (8 atoms, 324 k-points, 5 steps) and 30 s (16 atoms, 112 k-points, 6 steps) on 16 vCPUs (Intel Xeon).", "r²SCAN single point (8 atoms, 324 k-points, spin-polarised, light settings): 81 s on 4 vCPUs (Intel Xeon).", "r²SCAN single point with band energies (8 atoms, 720 k-points, bands at 172 k-points, spin-polarised): 27 s on 16 vCPUs (Intel Xeon).", "Together these used 1.7 vCPU-hours."]}}